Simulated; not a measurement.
{"formula": "Sc3AsS2", "space_group": "P-3m1", "property": "band gap", "method": {"name": "HSE06, without phonons or spin–orbit coupling", "program": "dft", "known_error": "In our tests HSE06 closed several narrow gaps, of up to 0.3 eV, and an optical one of 0.75 eV. A zero can also be false where the real crystal has a lower symmetry."}, "notes": ["The calculation keeps the crystal's symmetry, so it could miss a gap that needs orbitals or charges to order, or atoms to pair."], "structure": {"cell": {"a": 3.751, "c": 9.17}, "sites": [["Sc", "1a", 0, 0, 0], ["Sc", "2d", "1/3", "2/3", 0.3289], ["As", "1b", 0, 0, 0.5], ["S", "2d", "1/3", "2/3", 0.838]], "relaxed_in": "r²SCAN", "starting_structure": "a calculated one from the Open Quantum Materials Database"}, "values": {"band_gap_eV": 0.0}, "ground_state": {"method": "r²SCAN", "program": "dft", "energy_above_hull_meV_per_atom": 13, "band_gap_eV": 0.0, "magnetic_order": "none"}, "notes_on_the_results": {"notes": ["The remaining notes are on the crystal's structure and ground state.", "Another structure of this formula, one from Alexandria in space group Immm, lies 7 meV per atom below the crystal."]}, "run_times": {"this_property": ["HSE06 single point with band energies (6 atoms, 144 k-points, bands at 7 k-points): 59 s on 16 vCPUs (AMD EPYC)."]}}